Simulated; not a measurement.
{"series": "Capture at the levels of S_O–v_Zn in wurtzite ZnO", "what_changes": "the charge", "about": "These values are gathered from the members' own records, and the series may have further members that aren't given here. A pair of members is compared in the methods that have both. The methods disagree on it if two put it in opposite orders, each by more than any stated margin, and it's otherwise too close to tell if one is within that margin. Signs are counted likewise. A percentage is null where the mean size is within the margin. Agreement between methods doesn't show that they're right.", "quantities": [{"quantity": "the level above the valence band, in eV", "methods_and_checks": ["DFT, in supercells of 120 to 224 sites, with the screened hybrid HSE06, r²SCAN with 1/ε∞ of exact exchange (DD-r²SCAN), the middle-range hybrid HISS and plain r²SCAN. Each has its own band edges and its own curves, along the line between the two charges' minima. A small v is a vacancy. HSE06's levels passed their lab check, missing 55 measured ones, mostly in Si, Ge and GaN, by 0.13 eV on average (10% of the gap), while HISS's and r²SCAN's failed it. HSE06's differences within a host missed by 0.14 eV, nearly their own mean size, its only three in oxides were about 0.4 eV too shallow, and no gate oxide or silicon nitride was checked."], "members": [{"member": "(0/-1)", "note": "-1 is never the stable charge. Its own record has further notes. In S_O–v_Zn(0), S has left its site.", "HSE06": 1.89, "DD-r²SCAN": 2.14, "HISS": 2.37, "r²SCAN": 0.53}, {"member": "(-1/-2)", "note": "-1 is never the stable charge.", "HSE06": 1.49, "DD-r²SCAN": 1.86, "HISS": 1.92, "r²SCAN": 0.85}], "agreement": {"margin": 0.03, "all methods": {"on_each_member's_sign": {"disagree": 0}, "on_each_pair's_order": {"agree": 0}}, "DD-r²SCAN against HSE06": {"on_each_member's_sign": {"disagree": 0}, "on_each_pair's_order": {"disagree": 0}, "mean_difference": 0.31, "mean_absolute_difference_as_percent_of_the_mean_size": 18.3, "mean_absolute_difference_in_changes_between_members_as_percent_of_their_mean_size": 30.0}, "HISS against HSE06": {"on_each_member's_sign": {"disagree": 0}, "on_each_pair's_order": {"disagree": 0}, "mean_difference": 0.455, "mean_absolute_difference_as_percent_of_the_mean_size": 26.9, "mean_absolute_difference_in_changes_between_members_as_percent_of_their_mean_size": 12.5}, "r²SCAN against HSE06": {"on_each_member's_sign": {"disagree": 0}, "on_each_pair's_order": {"agree": 0}, "mean_absolute_difference_as_percent_of_the_mean_size": 59.2, "mean_absolute_difference_in_changes_between_members_as_percent_of_their_mean_size": 180.0}}}, {"quantity": "the mean of the two charges' relaxation energies, in eV", "methods_and_checks": ["DFT, in supercells of 120 to 224 sites, with the screened hybrid HSE06, r²SCAN with 1/ε∞ of exact exchange (DD-r²SCAN), the middle-range hybrid HISS and plain r²SCAN. Each has its own band edges and its own curves, along the line between the two charges' minima. A small v is a vacancy. These missed their lab check: 20 in HSE06, mostly in GaN, were too large by 0.17 eV on average (53% of their mean), as an offset and not a factor, though changes within a host were good to 28%."], "members": [{"member": "(0/-1)", "note": "-1 is never the stable charge. Its own record has further notes. In S_O–v_Zn(0), S has left its site. HSE06's, DD-r²SCAN's, HISS's and r²SCAN's rest on an extended curve.", "HSE06": 1.98, "DD-r²SCAN": 2.19, "HISS": 2.55, "r²SCAN": 1.39}, {"member": "(-1/-2)", "note": "-1 is never the stable charge.", "HSE06": 0.63, "DD-r²SCAN": 0.69, "HISS": 0.8}]}, {"quantity": "the classical barrier to capturing an electron, in eV, where the level is in the gap and the curves give one under 2.5", "methods_and_checks": ["DFT, in supercells of 120 to 224 sites, with the screened hybrid HSE06, r²SCAN with 1/ε∞ of exact exchange (DD-r²SCAN), the middle-range hybrid HISS and plain r²SCAN. Each has its own band edges and its own curves, along the line between the two charges' minima. A small v is a vacancy. These missed their lab check: half of 16 in HSE06 were 0.12 to 2.3 eV where the measured activation energy is under 0.09, so a high one doesn't show that the real capture is slow."], "members": [{"member": "(0/-1)", "note": "-1 is never the stable charge. Its own record has further notes. In S_O–v_Zn(0), S has left its site."}, {"member": "(-1/-2)", "note": "-1 is never the stable charge.", "HSE06": 0.05, "r²SCAN": 0.0}]}, {"quantity": "the classical barrier to capturing a hole, in eV, where the level is in the gap and the curves give one under 2.5", "methods_and_checks": ["DFT, in supercells of 120 to 224 sites, with the screened hybrid HSE06, r²SCAN with 1/ε∞ of exact exchange (DD-r²SCAN), the middle-range hybrid HISS and plain r²SCAN. Each has its own band edges and its own curves, along the line between the two charges' minima. A small v is a vacancy. These missed their lab check: half of 16 in HSE06 were 0.12 to 2.3 eV where the measured activation energy is under 0.09, so a high one doesn't show that the real capture is slow."], "members": [{"member": "(0/-1)", "note": "-1 is never the stable charge. Its own record has further notes. In S_O–v_Zn(0), S has left its site. r²SCAN's rests on an extended curve.", "HSE06": 0.0, "DD-r²SCAN": 0.03, "HISS": 0.03, "r²SCAN": 0.01}, {"member": "(-1/-2)", "note": "-1 is never the stable charge. DD-r²SCAN's, HISS's and r²SCAN's rest on an extended curve."}]}]}